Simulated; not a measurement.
{"formula": "Fe3Sb4O6F6", "space_group": "R3m", "property": "Mössbauer parameters", "of": {"nucleus": "121Sb"}, "method": {"name": "r²SCAN", "program": "dft", "known_error": "In our tests its isomer shifts missed 16 measured ones by 0.5 mm/s on average, and its quadrupole couplings missed 83 measured ones of various elements, three of them Sb's, by 10% in the median."}, "notes": ["The parameters are for atoms at rest. Velocities are for the γ ray of 37.13 keV. They are calculated without the U, on the structure and in the magnetic order that r²SCAN+U gave. The coupling is eQVzz, for the ground level's tabulated quadrupole moment Q of −543 mb (Stone, IAEA, INDC(NDS)-0833, 2021). A site's number counts its element's sites in the structure's order.", "The hyperfine field rests on the calculated magnetic order, leaves out its orbital and dipolar parts, and isn't given as a value. At Sb in Pd₂MnSb it was 15% too large (Phys. Rev. C 13, OSTI 7362589).", "The isomer shift is against InSb, from the density at the nucleus by a straight line that is fitted to the measured shifts of 16 sites. In our tests that line put InSb itself at +0.47 mm/s, and not at zero. How well it ranks similar crystals hasn't been tested.", "Spin–orbit coupling is left out, which can move the gradients at and beside Sb. In our tests it moved some heavy elements' by next to nothing, and Bi's in Bi₂Se₃ by over half.", "The gradients are those of the magnetic state, whose order, uneven filling of the orbitals or slight distortion can give a site a gradient or an asymmetry that the structure's symmetry forbids.", "The remaining notes are on the crystal's structure and ground state.", "In our tests on oxides, the gap in r²SCAN with a U missed measured ones by 0.5 eV on average, and was about as often too wide as too narrow.", "r²SCAN+U can choose the wrong magnetic order, or give one to a crystal that really has none.", "With a U, an order of the d orbitals can distort a crystal far more than it really does."], "caution": "The crystal's structure or ground state is in some doubt; see the notes after the results.", "values": {"sites": {"Sb1": {"isomer_shift_mm_per_s": -4.1, "quadrupole_coupling_mm_per_s": 18.08, "Vzz_1e21_V_per_m2": -41.2, "asymmetry": 0, "Vzz_axis": "along c", "contact_hyperfine_field_T": null}, "Sb2": {"isomer_shift_mm_per_s": -4.37, "quadrupole_coupling_mm_per_s": 17.28, "Vzz_1e21_V_per_m2": -39.4, "asymmetry": 0.01, "Vzz_axis": "at 56° to its shortest bond (to O)", "contact_hyperfine_field_T": null}}, "mean_isomer_shift_mm_per_s": -4.3}, "structure": {"cell": {"a": 11.793, "c": 7.102}, "sites": [["Fe", "9b", 0.1654, 0.8346, 0], ["Sb", "3a", 0, 0, 0.9846], ["Sb", "9b", 0.1043, 0.8957, 0.5598], ["O", "9b", 0.0813, 0.9187, 0.8323], ["O", "9b", 0.2519, 0.7481, 0.1674], ["F", "18c", 0.0011, 0.2547, 0.1717]], "relaxed_in": "r²SCAN+U (U = 2.5 eV on Fe)", "starting_structure": "a calculated one from the Open Quantum Materials Database"}, "ground_state": {"method": "r²SCAN+U", "program": "dft", "energy_above_hull_meV_per_atom": 7, "magnetic_order": "antiferromagnetic"}, "notes_on_the_results": {"notes": ["At Sb1 the calculation gives a contact hyperfine field of size 1.7 T.", "At Sb2 the calculation gives a contact hyperfine field of size 1.0 T.", "By Löwdin's projections, Sb1's valence shell holds 1.70 s and 1.82 p electrons, of which the p orbital along the axis of Vzz holds 0.86 electrons, and the two across it 0.48 each on average; Sb2's valence shell holds 1.71 s and 1.81 p electrons, of which the p orbital along the axis of Vzz holds 0.85 electrons, and the two across it 0.48 each on average. These counts move charge from anions to cations, so they compare only between sites with like neighbours, and to about 0.03 electron. In our tests such counts followed large changes of a gradient, but not always those of about 10%. In a few test crystals an s electron was worth about −19 mm/s of shift, and a p electron +1.", "The remaining notes are on the crystal's structure and ground state.", "The crystal's relaxation began in space group I-43m with 19 atoms in the primitive cell, and didn't keep that symmetry.", "The electrons with a U may settle in several states, and this is the lowest that a search found in this cell."]}, "run_times": {"this_property": ["r²SCAN single point, 3 runs (38 atoms, spin-polarised): from 33 s (3×3×3 k-mesh) to 91 s (80 k-points) on 16 vCPUs (AMD EPYC), summing to 3.2 min.", "r²SCAN single point with electric field gradients (38 atoms, 80 k-points, spin-polarised): 72 s on 16 vCPUs (AMD EPYC).", "Together these used 71 vCPU-minutes."]}}